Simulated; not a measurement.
{"material": "amorphous Al₅₁Mg₄₉ oxide", "nominal_atomic_percent": {"Al": 22.62, "Mg": 21.73, "O": 55.65}, "how_its_cells_were_made": "The learned potential PET-MAD-S 1.6 cooled 6 melts of about 97 atoms (starting temperature 2900 to 3900 K) at 65 to 86 K/ps, with its pressure corrected to DFT's, to 45% of their starting temperature, and then to 300 K in a few ps. VASP, in r²SCAN+rVV10 without spin, then relaxed each glass's atoms and volume at 0 K. Springs kept the hot anions from pairing. So fast a quench leaves more disorder than a real glass has, and the composition may really crystallise or unmix.", "cell": "Number 3 of 6. One cell's values scatter about the glass's.", "atoms_in_the_cell": {"Al": 22, "Mg": 22, "O": 55}, "structure": {"method": "A learned potential's quench, last relaxed in r²SCAN+rVV10 by our DFT code.", "cubic_cell_side_angstrom": 10.282, "positions_angstrom": {"Al": [[8.14, 4.65, 6.66], [4.6, 5.16, 2.96], [0.08, 5.07, 5.53], [2.94, 2.31, 2.79], [10.01, 6.67, 1.13], [9.83, 0.43, 9.4], [8.59, 3.97, 0.98], [0.87, 10.11, 2.24], [7.79, 8.3, 4.97], [3.42, 0.43, 5.71], [3.25, 9.39, 2.8], [7.46, 1.34, 5.94], [2.6, 3.38, 5.11], [7.11, 10.08, 10.1], [10.2, 10.19, 5.29], [6.24, 6.09, 4.8], [1.23, 3.08, 9.99], [1.67, 0.27, 7.77], [2.83, 7.69, 8.34], [7.93, 7.41, 9.39], [5.88, 5.27, 0.05], [4.97, 8.01, 0.33]], "Mg": [[10.18, 2.61, 7.19], [0.09, 5.34, 8.73], [6.63, 2.42, 2.44], [5.39, 5.74, 7.64], [1.47, 4.64, 2.75], [2.79, 5.55, 0.19], [4.88, 0.66, 0.99], [7.56, 7.35, 2.21], [5.5, 3.22, 5.25], [4.28, 0.13, 8.45], [0.32, 7.62, 3.79], [2.59, 5.19, 7.3], [8.18, 4.77, 3.47], [4.36, 7.95, 5.51], [6.39, 8.95, 7.26], [6.01, 10.22, 4.1], [9.91, 7.89, 7.43], [4.26, 3.16, 0.4], [8.52, 9.8, 2.07], [9.69, 2.32, 3.93], [7.13, 2.62, 8.86], [4.39, 2.8, 7.84]], "O": [[9.32, 1.39, 5.86], [1.93, 4.38, 9.01], [8.06, 8.32, 7.95], [6.7, 1.8, 4.37], [9.6, 8.51, 5.35], [4.38, 9.14, 1.52], [9.45, 5.87, 6.84], [8.66, 5.58, 1.7], [4.65, 2.2, 2.12], [0.09, 9.75, 8.04], [8.13, 0.9, 9.18], [5.65, 9.27, 9.41], [4.69, 6.56, 4.04], [4.6, 9.67, 6.67], [1.23, 3.95, 6.27], [3.26, 4.19, 3.55], [0.79, 1.71, 8.84], [1.3, 2.85, 3.77], [2.45, 0.64, 2.29], [6.3, 2.19, 7.01], [3.56, 1.9, 4.68], [0.72, 5.81, 4.16], [6.03, 6.81, 1.08], [6.85, 0.66, 1.35], [7.26, 9.91, 5.78], [2.3, 3.07, 1.11], [1.7, 8.66, 2.94], [8.97, 4.01, 5.13], [4.84, 4.38, 9.03], [9.54, 6.76, 9.72], [10.0, 0.32, 3.53], [4.83, 1.65, 9.55], [1.37, 6.81, 7.89], [3.84, 6.85, 7.1], [8.56, 3.05, 2.49], [3.69, 7.13, 9.79], [6.14, 4.49, 3.61], [6.49, 4.94, 6.19], [3.86, 3.98, 6.29], [6.75, 6.15, 9.0], [10.16, 0.16, 0.83], [7.28, 8.97, 3.37], [7.84, 8.62, 0.43], [6.3, 7.57, 5.84], [4.1, 9.6, 4.29], [9.94, 3.77, 10.24], [1.6, 10.25, 5.89], [3.07, 1.37, 7.33], [7.83, 6.58, 4.15], [6.94, 3.77, 0.36], [9.58, 7.99, 2.2], [1.28, 5.92, 1.31], [2.65, 9.38, 8.66], [8.62, 3.54, 7.88], [4.42, 4.94, 1.22]]}}, "density": {"method": "The volume that VASP's r²SCAN+rVV10 gave after the learned potential's quench.", "known_error": "It was 4% from the measured density (root mean square) in 45 oxide glasses and dense films.", "g_per_cm3": 3.07}, "thermal_conductivity": {"method": "Calculated by the harmonic theory of Allen and Feldman, in r²SCAN+rVV10 without spin, by our plane-wave PAW DFT code. That relaxed the cell's atoms again at its volume, to 0.003 eV/Å, and found its force constants by perturbation theory, at 500 eV and Γ. They were interpolated to 4×4×4 wavevectors, with the long-ranged forces of the Born charges. A mode's diffusivity sums its couplings to the others by the heat flux, and we gave that sum's delta function a Gaussian's standard deviation of 1.4 meV, which is four spacings of the lower half of the modes. The modes have Bose–Einstein statistics, and the structure is frozen at every temperature. Anharmonicity, the long free paths of sound waves, any electrons' heat and a film's interfaces are left out.", "known_error": "It usually reads low, and it failed its check on films. For about 55 bulk oxide glasses at room temperature, it gave a median 0.8 of the measured value, and 0.65 to 1.1 for eight in ten. About a quarter of those were measured as diffusivities, which we multiplied by our own heat capacities. For 19 oxide and nitride films the median was 0.8 too, but that range was 0.5 to 1.6, and it predicted the changes between one laboratory's films no better than assuming none. In–Zn and In–Ga–Zn oxides read 0.45 to 0.75, and no oxide of Hf or Zr could be checked. Other temperatures are nearly unchecked, and the cold values can be much lower still, as Si₃N₄'s was at 100 K.", "cautions": ["Some of these results are doubtful; see the notes after them."], "at_300_k_w_per_m_k": 1.53, "along_x_y_and_z_at_300_k_w_per_m_k": [1.57, 1.51, 1.51], "by_temperature_w_per_m_k": {"100 K": 0.614, "150 K": 0.961, "200 K": 1.22, "250 K": 1.4, "300 K": 1.53, "400 K": 1.69, "500 K": 1.78, "600 K": 1.84}, "notes_on_the_results": {"cautions": ["In this cell, halving or doubling the Gaussian changes the value at 100 K by 10%."]}}, "dielectric_response": {"method": "Perturbation theory in r²SCAN+rVV10 by our DFT code, on a shifted 2×2×2 mesh, with the ions' part from the harmonic modes at Γ. One soft mode can dominate that part in a cell.", "known_error": "These weren't themselves checked against measurements. In 356 oxide cells both constants were a median 2% above those of a method in VASP, whose static constant erred by about 25% against measured oxides. That one was 1.6 to 1.8 times too high for five of nine films with much La or Zr, and only 0.4 to 0.6 of the four highest measured constants, those of Nb₂O₅, SrTa₂O₆, LaLuO₃ and a bismuth borate.", "electronic_dielectric_constant": 2.83, "static_dielectric_constant": 9.71, "mean_born_charges_e": {"Al": 2.62, "Mg": 1.99, "O": -1.85}}, "run_times": ["r²SCAN+rVV10 relaxation, perturbation theory with a field and Allen–Feldman sums in our DFT code (99 atoms): 420 s on 16 vCPUs (AMD EPYC)."]}